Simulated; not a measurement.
{"formula": "K2LiCdCl5", "space_group": "Cmc2_1", "property": "spin–orbit splittings at the band edges", "method": {"name": "r²SCAN with spin–orbit coupling", "program": "dft", "known_error": "In our tests on 11 semiconductors with no atom heavier than tellurium, r²SCAN's split-off energies were typically 5% under the measured ones (in Carrier and Wei, arXiv:cond-mat/0403409), while its gaps are usually too narrow, and its spin splittings have had only one test against measurement (Sakano et al., arXiv:1205.3005)."}, "notes": ["The bands, and so the gap, were made self-consistent with spin–orbit coupling, with no atom moved.", "Coordinates of k are in the reciprocal axes of the conventional cell.", "The remaining notes are on the crystal's structure and ground state.", "The gap of a halide in r²SCAN+rVV10 is typically 25 to 35% too narrow, by our tests."], "values": {"r²SCAN_gap_without_the_coupling_eV": 4.36, "r²SCAN_gap_with_the_coupling_eV": 4.35, "valence_top_at": "near k = (0, 0.83, 0)", "conduction_bottom_at": "Γ", "valence_spin_splitting_meV": 1, "valence_spin_splitting_coefficient_α_eV_Å": "under 0.05", "conduction_spin_splitting_meV": 0, "conduction_spin_splitting_coefficient_α_eV_Å": "under 0.05"}, "structure": {"cell": {"a": 4.037, "b": 17.561, "c": 12.661}, "sites": [["K", "4a", 0, 0.1057, 0], ["K", "4a", 0, 0.1289, 0.3716], ["Li", "4a", 0, 0.4439, 0.2404], ["Cd", "4a", 0, 0.2091, 0.6623], ["Cl", "4a", 0, 0.0606, 0.6446], ["Cl", "4a", 0, 0.2846, 0.0232], ["Cl", "4a", 0, 0.3088, 0.3036], ["Cl", "4a", 0, 0.353, 0.6812], ["Cl", "4a", 0, 0.5016, 0.4001]], "relaxed_in": "r²SCAN+rVV10", "starting_structure": "a calculated one from the Alexandria database"}, "ground_state": {"method": "r²SCAN+rVV10", "program": "dft", "energy_above_hull_meV_per_atom": 12, "magnetic_order": "none"}, "notes_on_the_results": {"notes": ["Without the coupling, neither edge is a threefold level that lies clear of the other bands, so no split-off energy is given.", "Spins at the valence edge: the band's two branches lie within 1 meV of each other. Near the zone-boundary point k = (0, 1, 0) they have no splitting that is linear in k, or one with a coefficient under 0.05 eV Å. The fit gives about 0.018, which is too small to be resolved here.", "Spins at the conduction edge: the band's two branches lie within 1 meV of each other. Near Γ they have no splitting that is linear in k, or one with a coefficient under 0.05 eV Å."]}, "run_times": {"this_property": ["r²SCAN single point (18 atoms, 24 k-points): 16 s on 4 vCPUs (Intel Xeon).", "r²SCAN single point (18 atoms, 120 k-points): 25 s on 16 vCPUs (Intel Xeon).", "r²SCAN single point with band energies (18 atoms, 24 k-points, bands at 48 k-points): 21 s on 16 vCPUs (Intel Xeon).", "r²SCAN single point with band energies (18 atoms, 24 k-points, bands at 8 k-points): 40 s on 4 vCPUs (Intel Xeon).", "r²SCAN+SOC single point with band energies (18 atoms, 24 k-points, with a search for the band edges over many further k-points): 2.6 min on 16 vCPUs (Intel Xeon).", "Together these used 58 vCPU-minutes."]}}